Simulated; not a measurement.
{"formula": "YbS", "space_group": "Fm-3m", "property": "surface energy and work function", "of": {"face": "(1 1 1)", "terminations": ["S, with Yb at 1.60 Å beneath it as cut", "Yb, with S at 1.60 Å beneath it as cut"]}, "method": {"name": "r²SCAN on a slab", "program": "dft", "known_error": "In our r²SCAN tests, work functions were 0.2 eV too low on average and up to 0.7 (37 faces of 16 crystals), and five elements' mean surface energies within 21% of measurement; compounds' are untested."}, "notes": ["The surface stress is rough: in our test on one face of a metal, it went from 0.8 to 1.9 N/m with the mesh and the thickness.", "The cut breaks 22.4 Yb–S (2.78 Å) bonds per nm², for the two new faces together.", "The slab's two sides differ, so its energy and stress are their means, and any pair of numbers is in the order of the terminations.", "The slab is bare and stoichiometric. A learned potential (PET-OMat) chose its cut and starting positions, from which r²SCAN relaxed it, with its middle held. A reconstruction may have been missed, and no other thickness was tried.", "The values leave out spin–orbit coupling.", "The remaining notes are on the crystal's structure and ground state.", "r²SCAN binds trivalent Yb too weakly, by about 0.6 eV for each Yb atom beyond its usual error, and divalent YbCl₂ by 0.4, in our tests against measurement."], "caution": "The crystal's structure or ground state is in some doubt; see the notes after the results.", "structure": {"cell": {"a": 5.558}, "sites": [["Yb", "4a", 0, 0, 0], ["S", "4b", 0.5, 0.5, 0.5]], "relaxed_in": "r²SCAN", "starting_structure": "a measured one from the Crystallography Open Database", "slab": {"atoms": 10, "thickness_A": 16.0, "surface_cell": {"a": 3.93, "b": 3.93, "gamma": 120.0}}}, "values": {"mean_surface_energy_J_per_m2": 2.09, "work_function_eV": [7.17, 3.78], "mean_tensile_surface_stress_averaged_over_directions_N_per_m": -0.3, "outer_atoms_move_out_from_slab_middle_A": [{"S": -0.22}, {"Yb": 0.06}]}, "ground_state": {"method": "r²SCAN", "program": "dft", "energy_above_hull_meV_per_atom": 0, "magnetic_order": "none"}, "notes_on_the_results": {"notes": ["Another cut of this face gives 1.6 J/m².", "The remaining notes are on the crystal's structure and ground state.", "Its volume ends 6% smaller than in the measured structure from which it began, which is beyond the usual error.", "r²SCAN puts ytterbium's filled 4f states too high, which often closes a gap. In that functional the crystal's electrons nearly fill whole bands, so the real one may well be a semiconductor.", "Spin–orbit coupling takes the ground state's density of states at the Fermi level from 0.51 to 1.00 per eV per atom. So large a change may come from a sharp peak, and is then unreliable."]}, "run_times": {"this_property": ["The learned potential PET-OMat, first guess at the structure, which DFT may not use (2 atoms): 17 s on 4 vCPUs (Intel Xeon).", "The learned potential PET-OMat, screening and relaxations of candidate slabs, 3 runs (at most 112 atoms): from 14 s (1 face) to 37 s (7 faces) on 16 vCPUs, summing to 66 s.", "r²SCAN relaxation in a fixed cell, 5 runs (cell with vacuum): from 15 s (10 atoms, 100 k-points, 5 steps) to 42 s (20 atoms, 60 k-points, 5 steps) on 16 vCPUs (Intel Xeon), summing to 2.3 min.", "r²SCAN single point, 7 runs: from 27 s (2 atoms, 4,704 k-points) to 80 s (4 atoms, 2,310 k-points) on 4 vCPUs (Intel Xeon), summing to 5.7 min.", "r²SCAN single point, 3 runs (cell with vacuum): from 31 s (16 atoms, 140 k-points) to 38 s (32 atoms, 70 k-points) on 16 vCPUs (Intel Xeon), summing to 1.7 min.", "Together these used 1.8 vCPU-hours.", "These runs were for 5 cuts of its faces together."]}}